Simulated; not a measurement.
{"material": "amorphous SiO₂/largely crystalline HfO₂ with an oxide layer of 75% V and 25% Be", "family": "dipole layers between amorphous silica and largely crystalline hafnia", "design": {"dopant": "Be", "codopant": "V", "share": 75}, "added_cations_1e14_per_cm2": {"Be": 1.81, "V": 5.44}, "method": "Learned potentials made this structure. NEP89 quenched the two films, and PET-MAD relaxed them, and then, with every mass set to 25 u, melted the middle of the stack at 5000 K, held it at 3200 K for 4.5 ps, cooled it to 1400 K in 9 ps and then to 100 K, and relaxed it. r²SCAN at 500 eV (PAW, Γ point, dipole correction) then relaxed it for up to 12 steps, towards 0.12 eV/Å. Atoms tagged 0 stayed where the potentials put them, and those tagged 2 moved as one body. The undoped stacks' and crystalline oxides' values were calculated beforehand in the DFT code, with the same PAW files. A threshold shift is the vacuum step of a blank, which is the same stack with a layer of HfO₂, less this stack's.", "check_against_measurements": "This method missed its check: for six elements, differences between mean shifts were 0.32 V off, where 0.25 was allowed and predicting no change gives 0.44. That supports a large change's direction, and not its size. The other quantities are unchecked. No measured shift was compared for Be. No measured shift was compared for V.", "limits": "There is no silicon channel, gate metal or fixed charge, and the layer was put at the interface by hand. The potentials have no explicit long-range electrostatics. PET-MAD's energies favour large dipoles more than r²SCAN's do, so it probably exaggerates differences between layers. The slab's free faces can set its gap. The melt's height is fixed by an assumed volume for each oxide, which the added thickness mostly repeats.", "note": "This is one small glass. Its step scatters from glass to glass by 0.6 to 1.2 V, depending on the layer, so only the mean of many is a prediction. A state's shares are as the DFT code divides it among the atoms, and another division would give other shares.", "zero_of_the_shifts": "The blank only adds HfO₂ to HfO₂, which should shift nothing, yet its vacuum step lies 0.26 ± 0.05 V from that of the stack with no layer, for an unknown cause. So the zero of these shifts is unsure by about that much, and those from the blank were mostly more negative than the measured ones.", "threshold_shift_of_all_cells_V": {"mean": 0.0, "standard_error": 0.072, "cells": 127, "mean_from_the_stack_with_no_layer": 0.265}, "r2SCAN": {"vacuum_step_hafnia_less_silica_eV": -1.156, "slab_gap_eV": 1.978, "highest_filled_state_shares": {"O": 0.95, "Si": 0.0, "Hf": 0.04, "V": 0.0, "Be": 0.0}, "lowest_empty_state_shares": {"O": 0.25, "Si": 0.0, "Hf": 0.02, "V": 0.73, "Be": 0.0}, "threshold_shift_V": -0.462, "largest_force_left_eV_per_angstrom": 0.067, "dopants": {"Be": {"effective_coordination_number": 3.38, "oxygen_bond_angstrom": 1.578, "share_of_its_oxygens_on_Si": 0.0, "share_of_its_oxygens_on_Hf": 0.86}, "V": {"effective_coordination_number": 3.84, "oxygen_bond_angstrom": 1.717, "share_of_its_oxygens_on_Si": 0.17, "share_of_its_oxygens_on_Hf": 0.57}}, "Si_O_Si_bridges": 45, "oxygens_on_one_Si": 6, "O_O_bonds": 0}, "structure_from_the_learned_potentials": {"cell_angstrom": [10.5, 10.5, 29.0], "elements": "O O O O Si O Si O O O O O Si O O Si Si Si O Si Si O O O Si O Si O O Si O O O Si O O O O O Si Si O O Si O O O O O Si Si O O O O O O Si Si O Si O O O Si Si O O Si O O Si O O Hf Hf O O O O O O O O O Hf Hf O Hf O Hf Hf Hf Hf O O Hf O Hf O O O O O O O O Hf Hf O Hf Hf Hf O O O Hf O O O O O O Hf O Hf O O O O O O Hf Hf O O O Hf O O O O Hf Hf V O Be O O O O O V V O O O O O V O O O O Be V V O O", "tags": "1011000011011110101110010000111011011111000100010111010000001110010100101121121211222112121112222122121112122222112222212112111112122121111222121111111111111111111111111", "positions_angstrom": [[2.849, 8.632, 9.946], [8.443, 6.073, 7.779], [6.442, 4.166, 18.634], [5.302, 9.794, 11.732], [9.724, 2.888, 8.261], [2.887, 0.908, 7.965], [4.263, 3.494, 6.933], [10.034, 6.24, 5.769], [0.493, 9.445, 10.118], [2.038, 10.442, 11.929], [4.219, 4.968, 6.266], [10.185, 6.517, 10.177], [3.499, 1.803, 9.237], [6.53, 7.518, 12.138], [8.68, 3.224, 11.696], [7.697, 0.242, 5.79], [1.419, 1.455, 11.618], [8.454, 5.959, 6.146], [7.44, 0.989, 11.116], [2.608, 3.125, 13.964], [5.512, 3.138, 13.331], [3.634, 6.554, 8.128], [2.22, 6.694, 5.963], [2.638, 9.165, 14.959], [1.938, 1.7, 6.879], [7.77, 4.581, 5.556], [6.352, 8.117, 6.05], [4.83, 7.526, 5.906], [6.358, 4.21, 12.407], [5.794, 0.804, 11.272], [7.877, 5.286, 10.311], [3.028, 2.708, 6.177], [8.911, 8.762, 8.843], [9.1, 5.642, 9.26], [8.655, 2.882, 7.073], [9.094, 1.922, 9.376], [5.42, 1.732, 12.527], [9.378, 6.977, 18.647], [2.271, 1.957, 10.311], [8.862, 1.799, 10.964], [7.491, 9.409, 8.433], [9.236, 10.458, 5.347], [0.541, 7.594, 7.864], [1.747, 9.104, 11.064], [6.641, 9.567, 5.318], [3.904, 3.24, 8.525], [10.012, 4.357, 8.895], [6.698, 9.323, 9.846], [6.643, 8.289, 7.633], [3.435, 7.121, 9.638], [7.825, 4.592, 11.808], [2.377, 6.093, 10.354], [7.672, 0.173, 7.424], [1.31, 7.81, 11.946], [0.144, 10.117, 7.632], [0.609, 8.67, 5.463], [5.844, 3.1, 6.762], [0.024, 8.908, 8.712], [0.727, 7.261, 6.264], [7.322, 1.73, 5.238], [0.989, 6.361, 11.202], [1.654, 2.56, 12.774], [7.748, 4.682, 16.395], [1.306, 0.767, 5.706], [0.179, 10.134, 6.001], [5.856, 8.467, 10.946], [0.671, 2.4, 7.679], [10.301, 1.251, 11.506], [3.73, 6.478, 6.53], [7.495, 7.1, 5.504], [4.856, 1.223, 9.972], [7.357, 3.101, 6.144], [6.328, 8.623, 14.591], [1.977, 1.674, 19.116], [7.498, 7.256, 23.334], [0.782, 3.589, 19.404], [6.423, 6.673, 17.53], [8.646, 2.007, 23.762], [7.468, 1.738, 20.036], [8.972, 3.758, 21.949], [0.727, 4.111, 17.336], [1.76, 6.75, 18.157], [3.396, 5.503, 23.759], [0.998, 3.754, 21.756], [0.959, 9.006, 23.714], [3.698, 0.557, 18.981], [9.43, 3.367, 16.747], [8.647, 9.005, 23.762], [6.007, 1.644, 16.514], [6.247, 3.759, 21.749], [5.484, 7.439, 19.266], [2.389, 8.456, 17.246], [0.631, 7.28, 19.676], [7.498, 3.756, 23.335], [3.402, 9.01, 23.758], [6.206, 9.008, 23.703], [4.838, 9.009, 22.228], [9.268, 3.912, 18.746], [10.09, 9.007, 22.24], [3.401, 2.007, 23.758], [8.405, 8.157, 16.485], [3.717, 3.756, 21.941], [4.409, 2.273, 17.576], [9.81, 3.741, 14.755], [9.012, 9.265, 14.008], [3.722, 7.257, 21.949], [8.663, 10.375, 18.516], [4.837, 2.009, 22.228], [7.501, 0.255, 23.335], [0.957, 2.008, 23.716], [10.089, 2.008, 22.241], [2.251, 3.755, 23.339], [6.85, 10.384, 19.693], [10.178, 9.04, 20.144], [8.97, 7.26, 21.944], [6.201, 5.507, 23.706], [2.251, 7.256, 23.339], [6.248, 7.255, 21.747], [1.0, 7.259, 21.755], [10.207, 1.97, 20.164], [3.721, 0.259, 21.942], [7.343, 8.436, 19.202], [10.31, 6.366, 14.791], [2.256, 0.256, 23.34], [4.492, 4.835, 17.018], [4.502, 3.773, 19.027], [0.175, 9.035, 17.652], [4.16, 8.031, 17.916], [5.719, 0.249, 18.129], [0.953, 5.511, 23.707], [4.613, 2.021, 20.124], [8.644, 5.509, 23.758], [4.835, 5.506, 22.23], [2.419, 5.122, 16.826], [6.205, 2.009, 23.702], [4.984, 9.27, 20.114], [0.153, 5.433, 20.21], [7.754, 3.555, 19.934], [2.625, 4.365, 18.868], [8.974, 0.256, 21.949], [1.0, 0.256, 21.759], [6.249, 0.256, 21.749], [0.399, 0.305, 19.109], [10.085, 5.51, 22.234], [3.35, 0.195, 15.38], [4.108, 7.43, 13.536], [8.702, 0.896, 17.284], [5.99, 2.853, 14.857], [10.177, 1.48, 17.308], [4.919, 7.332, 10.264], [6.019, 5.986, 14.845], [0.714, 5.273, 12.36], [5.761, 7.269, 13.721], [8.972, 8.49, 18.083], [2.961, 0.062, 17.044], [2.585, 6.886, 15.805], [3.99, 3.689, 13.346], [4.845, 5.675, 20.05], [7.766, 2.202, 17.245], [10.057, 5.165, 13.793], [4.996, 0.224, 15.309], [2.8, 1.684, 14.769], [7.792, 0.255, 15.914], [2.168, 9.538, 19.156], [2.988, 7.679, 14.588], [6.229, 5.346, 16.586], [7.931, 9.232, 15.156], [8.537, 5.534, 12.924], [2.114, 4.202, 15.029]]}, "structure_after_r2SCAN": {"cell_angstrom": [10.5, 10.5, 29.0], "elements": "O O O O Si O Si O O O O O Si O O Si Si Si O Si Si O O O Si O Si O O Si O O O Si O O O O O Si Si O O Si O O O O O Si Si O O O O O O Si Si O Si O O O Si Si O O Si O O Si O O Hf Hf O O O O O O O O O Hf Hf O Hf O Hf Hf Hf Hf O O Hf O Hf O O O O O O O O Hf Hf O Hf Hf Hf O O O Hf O O O O O O Hf O Hf O O O O O O Hf Hf O O O Hf O O O O Hf Hf V O Be O O O O O V V O O O O O V O O O O Be V V O O", "tags": "1011000011011110101110010000111011011111000100010111010000001110010100101121121211222112121112222122121112122222112222212112111112122121111222121111111111111111111111111", "positions_angstrom": [[2.858, 8.677, 9.91], [8.443, 6.073, 7.779], [6.507, 4.328, 18.102], [5.317, 9.854, 11.735], [9.724, 2.888, 8.261], [2.887, 0.908, 7.965], [4.263, 3.494, 6.933], [10.034, 6.24, 5.769], [0.494, 9.464, 10.108], [2.041, 10.498, 11.892], [4.219, 4.968, 6.266], [10.237, 6.562, 10.128], [3.494, 1.808, 9.222], [6.637, 7.599, 12.052], [8.688, 3.291, 11.63], [7.697, 0.242, 5.79], [1.394, 1.494, 11.564], [8.454, 5.959, 6.146], [7.431, 1.045, 11.133], [2.615, 3.325, 13.746], [5.479, 3.32, 13.139], [3.634, 6.554, 8.128], [2.22, 6.694, 5.963], [2.775, 9.399, 14.646], [1.938, 1.7, 6.879], [7.77, 4.581, 5.556], [6.352, 8.117, 6.05], [4.83, 7.526, 5.906], [6.342, 4.329, 12.193], [5.787, 0.863, 11.251], [7.903, 5.373, 10.248], [3.028, 2.708, 6.177], [8.907, 8.755, 8.849], [9.142, 5.677, 9.228], [8.655, 2.882, 7.073], [9.091, 1.919, 9.367], [5.388, 1.85, 12.453], [9.511, 7.235, 18.319], [2.246, 1.976, 10.258], [8.852, 1.836, 10.956], [7.491, 9.409, 8.433], [9.236, 10.458, 5.347], [0.541, 7.594, 7.864], [1.764, 9.152, 11.035], [6.641, 9.567, 5.318], [3.904, 3.24, 8.525], [10.012, 4.357, 8.895], [6.689, 9.415, 9.827], [6.643, 8.289, 7.633], [3.467, 7.169, 9.618], [7.846, 4.669, 11.717], [2.428, 6.14, 10.344], [7.672, 0.173, 7.424], [1.351, 7.855, 11.926], [0.144, 10.117, 7.632], [0.609, 8.67, 5.463], [5.844, 3.1, 6.762], [0.024, 8.908, 8.712], [0.727, 7.261, 6.264], [7.322, 1.73, 5.238], [1.033, 6.418, 11.151], [1.622, 2.651, 12.659], [7.936, 4.941, 16.091], [1.306, 0.767, 5.706], [0.179, 10.134, 6.001], [5.875, 8.54, 10.923], [0.671, 2.4, 7.679], [10.28, 1.269, 11.501], [3.73, 6.478, 6.53], [7.495, 7.1, 5.504], [4.845, 1.226, 9.942], [7.357, 3.101, 6.144], [6.298, 8.714, 14.515], [2.127, 1.908, 18.79], [7.633, 7.539, 22.988], [0.869, 3.882, 19.136], [6.569, 6.855, 17.252], [8.78, 2.289, 23.416], [7.611, 2.041, 19.697], [9.107, 4.04, 21.603], [0.82, 4.352, 17.085], [1.906, 7.014, 17.862], [3.53, 5.785, 23.414], [1.133, 4.036, 21.41], [1.094, 9.288, 23.369], [3.818, 0.79, 18.696], [9.56, 3.572, 16.482], [8.782, 9.287, 23.416], [6.114, 1.871, 16.249], [6.381, 4.041, 21.403], [5.605, 7.716, 18.913], [2.502, 8.7, 16.902], [0.764, 7.584, 19.342], [7.633, 4.039, 22.99], [3.536, 9.292, 23.412], [6.34, 9.29, 23.357], [4.972, 9.291, 21.883], [9.332, 4.165, 18.492], [10.224, 9.29, 21.894], [3.535, 2.29, 23.412], [8.545, 8.381, 16.164], [3.852, 4.039, 21.595], [4.487, 2.493, 17.264], [9.876, 3.709, 14.474], [8.878, 9.384, 13.604], [3.856, 7.54, 21.603], [8.789, 10.628, 18.179], [4.972, 2.291, 21.882], [7.636, 0.538, 22.989], [1.091, 2.291, 23.371], [10.224, 2.29, 21.895], [2.386, 4.038, 22.993], [7.01, 10.656, 19.37], [10.279, 9.322, 19.801], [9.105, 7.542, 21.598], [6.335, 5.79, 23.36], [2.386, 7.539, 22.994], [6.382, 7.538, 21.401], [1.134, 7.542, 21.409], [10.356, 2.216, 19.829], [3.855, 0.542, 21.596], [7.459, 8.698, 18.841], [10.32, 6.344, 14.758], [2.39, 0.539, 22.994], [4.506, 5.098, 16.741], [4.536, 4.021, 18.667], [0.311, 9.273, 17.312], [4.295, 8.268, 17.554], [5.858, 0.505, 17.836], [1.088, 5.794, 23.361], [4.76, 2.295, 19.79], [8.778, 5.792, 23.412], [4.969, 5.789, 21.885], [2.48, 5.392, 16.533], [6.34, 2.292, 23.356], [5.116, 9.547, 19.777], [0.276, 5.734, 19.878], [7.767, 3.859, 19.592], [2.698, 4.649, 18.621], [9.108, 0.539, 21.603], [1.134, 0.538, 21.414], [6.383, 0.538, 21.403], [0.531, 0.576, 18.761], [10.22, 5.792, 21.888], [3.503, 0.417, 15.086], [4.149, 7.529, 13.287], [8.828, 1.108, 16.916], [6.001, 3.142, 14.66], [10.313, 1.69, 16.985], [4.946, 7.404, 10.236], [6.036, 6.05, 14.632], [0.751, 5.314, 12.276], [5.79, 7.358, 13.596], [9.099, 8.741, 17.752], [3.136, 0.263, 16.747], [2.567, 7.13, 15.474], [3.965, 3.885, 13.063], [5.078, 5.896, 19.689], [7.905, 2.413, 16.912], [10.084, 5.212, 13.67], [5.148, 0.462, 15.015], [2.936, 1.944, 14.605], [7.897, 0.466, 15.577], [2.289, 9.756, 18.843], [3.007, 7.89, 14.257], [6.385, 5.449, 16.437], [7.92, 9.415, 14.862], [8.552, 5.603, 12.843], [2.111, 4.432, 14.764]]}, "run_times": ["melt and quench of 2 cells with the learned potential PET-MAD, 64 runs (169 atoms): 3,076 to 5,686 s each on 4 vCPUs (AMD EPYC, Intel Xeon).", "r²SCAN relaxation, 127 runs (169 atoms): 107 to 1,197 s each on 16 vCPUs (AMD EPYC, Intel Xeon).", "HSE06 single point, 4 runs (169 atoms): 589 to 665 s each on 16 vCPUs (AMD EPYC)."]}